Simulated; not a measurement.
{"formula": "CuMg6ZnO8", "space_group": "P4/mmm", "property": "magnetic ground state among collinear orders", "method": {"name": "r²SCAN", "program": "dft", "known_error": "On oxides and halides that come out as metals without a U in our tests, it told rightly whether a magnet has a net moment or is an antiferromagnet in 25 of 44, and gave moments to 32 of 38 that have no magnetic order. Its competing phases and elements may have used any of our builds. Put on one zero, their energies agreed within 0.13 meV per atom in nine of ten, but about one magnetic run in fifty ended in another state."}, "notes": ["The moments are spins alone, and a site's is that within a sphere whose radius is about 0.4 of its atom's shortest bond.", "A label such as O2 counts that element's sites, in the structure's order.", "Without a U, r²SCAN can turn an insulating oxide or halide with moments into a metal.", "r²SCAN can give a metal moments that are too large, or that the real one lacks, and can choose the wrong order."], "caution": "Some of these results are doubtful; see the notes after them.", "structure": {"cell": {"a": 4.224, "c": 8.388}, "sites": [["Cu", "1a", 0, 0, 0], ["Mg", "1b", 0, 0, 0.5], ["Mg", "1d", 0.5, 0.5, 0.5], ["Mg", "4i", 0, 0.5, 0.2475], ["Zn", "1c", 0.5, 0.5, 0], ["O", "2e", 0, 0.5, 0.5], ["O", "2f", 0, 0.5, 0], ["O", "2g", 0, 0, 0.2497], ["O", "2h", 0.5, 0.5, 0.2523]], "relaxed_in": "r²SCAN", "starting_structure": "a calculated one from the Alexandria database"}, "values": {"magnetic_order": "ferromagnetic", "kind_of_order_is_decided_in_this_method": false, "net_moment_μB_per_formula_unit": 1.0, "magnetisation_T": 0.078, "site_moments_μB": {"Cu": 0.65, "O2": 0.11, "O3": 0.07}, "spin_polarisation_at_fermi_level_percent": -97, "whole_band_gap_of_the_insulating_spin_eV": 2.62, "list_of_orders": [{"order": "spins opposed in none of the Cu–Cu pairs at 4.22 Å and all at 8.39 Å", "energy_meV_per_magnetic_atom": -0.2}, {"order": "parallel spins", "energy_meV_per_magnetic_atom": 0}, {"order": "spins opposed in 1/4 of the Cu–Cu pairs at 4.22 Å and none at 8.39 Å", "energy_meV_per_magnetic_atom": 3.7}, {"order": "spins opposed in half of the Cu–Cu pairs at 4.22 Å and none at 8.39 Å (0.5 μB on Cu)", "energy_meV_per_magnetic_atom": 58}, {"order": "spins opposed in all of the Cu–Cu pairs at 4.22 Å and none at 8.39 Å (0.4 μB on Cu)", "energy_meV_per_magnetic_atom": 90}]}, "ground_state": {"method": "r²SCAN", "program": "dft", "energy_above_hull_meV_per_atom": 36}, "notes_on_the_results": {"notes": ["By their coarse meshes of k-points, the list's energies can be several meV off.", "The polarisation is averaged over about 0.1 eV, and is negative since it favours the minority spin.", "Another structure of this formula, one from the Materials Project in space group P4/mmm too but with its atoms arranged differently, lies 5 meV per atom below the crystal.", "The magnetic order is undecided, since the lowest states are too close to rank with confidence. One of them has opposed spins and no net moment, and the values are for another. The pairs that O bridges at over 140° are Cu–O–Cu at 4.22 Å (180°).", "No state is clearly lower than this one, of those found from eight collinear starts. The list's distances and energies, per Cu, are from rougher runs with fewer k-points, on the structure relaxed from parallel spins. With the full k-points, and relaxed only where that promised a gain, the best other state lies 0.1 meV per Cu lower. That is so slight that parallel spins are shown by convention. The list leaves out further states, from +58 up.", "The Cu ions lie on a symmetry axis and, by a rough count from the net moment, may have their d level partly filled, and no run started from a Jahn–Teller distortion that alternates from ion to ion. So r²SCAN could have missed a gap that needs such a distortion, or an order of the orbitals or charges.", "The ground state's Fermi level lies about 1.1 eV below a gap of about 1.4 eV, with 1 hole between them for every 16 atoms. It is a half-metal, with its gap in the majority spin."]}}